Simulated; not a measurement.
{"formula": "Ti7SiN8", "space_group": "Fm-3m", "property": "dilute substitutional solute", "of": {"solute": "Ca"}, "method": {"name": "r²SCAN supercell, relaxed in a fixed cell and corrected for its strain", "program": "dft", "known_error": "In pure non-magnetic metals, plain r²SCAN missed 22 measured heats of solution by 0.13 eV on average and up to 0.5, 32 changes of volume by 0.6 Å³ and up to 3.8, with transition metals' the worst, and 18 bindings with a vacancy by 0.07 eV and up to 0.2, and all three heats at saturation were 0.3 to 0.7 eV too high; no compound was checked."}, "notes": ["One atom of Ca took the place of one of Si or Ti or N in a supercell of 96 atoms that repeats every 10.3 Å, and the atoms were relaxed in the fixed cell. Each of five unlike sites was calculated.", "No site between the atoms was calculated. Each relaxation kept its starting symmetry, so a lower form with less would have been missed. Zero-point motion and the entropy of vibrations are left out.", "An element's sites are numbered in the order in which the structure lists them."], "caution": "Some of these results are doubtful; see the notes after them.", "values": {"replaces": "Si", "heat_of_solution_from_its_element_eV": -2.56, "chemical_potential_of_the_replaced_atom_for_that_heat_from_its_element_eV": 0.0, "heat_of_solution_at_saturation_eV": -0.97, "change_of_volume_Å3_per_solute_atom": 9.7}, "structure": {"cell": {"a": 8.403}, "sites": [["Ti", "4a", 0, 0, 0], ["Ti", "24d", 0, 0.25, 0.25], ["Si", "4b", 0.5, 0.5, 0.5], ["N", "8c", 0.25, 0.25, 0.25], ["N", "24e", 0.2688, 0, 0]], "relaxed_in": "r²SCAN", "starting_structure": "an ordered model of a disordered alloy, made by putting other elements into a structure from the Materials Project or the Crystallography Open Database and relaxing it with the learned potential PET-OMat"}, "ground_state": {"method": "r²SCAN", "program": "dft", "energy_above_hull_meV_per_atom": 175, "magnetic_order": "none"}, "notes_on_the_results": {"notes": ["Its heat of solution on Si is −2.56 eV, counted from fcc Ca (space group Fm-3m), so dissolving it gives off heat. That is for the growth of the host that favours the solute most, with a chemical potential, counted from the element at 0 K, of 0.00 eV for Si, in equilibrium with solid Si₃N₄ from the Materials Project and solid TiN from the Materials Project. It would be −1.39 eV on Ti1, 0.69 eV on Ti2, 9.35 eV on N2 and 10.97 eV on N1, in the growth that favours each. At saturation the heat on Si is −0.97 eV, with chemical potentials, counted from the elements at 0 K, of −1.59 eV for Ca and 0.00 eV for Si, in equilibrium with elemental Si, solid TiN from the Materials Project and solid Ca₂Si₅N₈ from the Materials Project. With little or no cost even then, it may dissolve far beyond the dilute limit, or form a compound that isn't listed. The host lies 175 meV per atom above its competing phases, which set the chemical potentials. Its own atoms' are on average that much higher, and one element's may be several times that, which would shift the heats.", "Relaxing moves the nearest atoms: 6 N by 0.31 Å outwards on average. By the cell's stress and the host's bulk modulus, each atom of Ca would swell the crystal by 9.7 Å³, or 104% of a mean atom's volume. For the fixed cell's strain, 0.06 eV has been taken off its energy there. For so large a misfit, larger cells changed the heats by up to 0.2 eV in our tests. No moment was put on the solute."]}, "run_times": {"this_property": ["Choice of a supercell: 2 s on 16 vCPUs (AMD EPYC).", "r²SCAN single point, 3 runs (16 atoms, 1,152 k-points): 61 to 81 s each on 4 vCPUs (AMD EPYC), summing to 3.4 min.", "r²SCAN single point, 10 runs (96 atoms): from 55 s (3×3×3 k-mesh, spin-polarised) to 7.2 min (192 k-points) on 16 vCPUs (AMD EPYC), summing to 32 min.", "r²SCAN relaxation in a fixed cell, 10 runs (96 atoms, 3×3×3 k-mesh): from 46 s (4 steps) to 4.0 min (12 steps) on 16 vCPUs (AMD EPYC), summing to 17 min.", "Together these used 13 vCPU-hours.", "Its runs, timed or not, include those on the perfect crystal, but not any shared ones behind its elements' energies and its competing phases."]}}